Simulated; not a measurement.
{"formula": "CaMg3(CO3)4", "space_group": "R32", "property": "point defect", "of": {"defect": "Al on Mg's site"}, "method": {"name": "r²SCAN supercell at one k-point, searched from several starting structures in PBEsol, corrected for its size, and set against HSE06's band edges", "program": "VASP 6.6.1, with our DFT code for the band edges and the permittivity, and pydefect 0.10.1 for the correction", "known_error": "Twenty donors' levels were 0.15 eV from measured ones on average, but the seven deeper than 0.1 eV were 0.4 off and the worst 1.4; formation energies were 0.5 eV off for Schottky and Frenkel pairs, nearly all in halides, and a like calculation of neutral oxygen vacancies was 0.8 eV off."}, "notes": ["Charges from +1 to −3 were calculated, in a supercell of 80 atoms whose images lie 9.5 Å apart. There, at one mean-value k-point, away from Γ, VASP relaxed 19 defect structures with PBEsol, and then, with r²SCAN, the best at each charge that the defect held. A relaxation stops, often at its first step in the second functional, once it is predicted to gain under 4 meV more in the first or 8 meV in the second, and that gain is counted. One that runs out of steps may have up to 50 meV left. The size correction (after Kumagai and Oba) uses a static permittivity of 7.8 to 8.5 by axis.", "The remaining notes are on the crystal's structure and ground state.", "The gap in r²SCAN is typically 20 to 30% too narrow, by our tests."], "structure": {"cell": {"a": 9.507, "c": 7.773}, "sites": [["Ca", "3a", 0, 0, 0], ["Mg", "9d", 0.5438, 0, 0], ["C", "3b", 0, 0, 0.5], ["C", "9e", 0.4553, 0, 0.5], ["O", "9e", 0.5909, 0, 0.5], ["O", "9e", 0.8649, 0, 0.5], ["O", "18f", 0.0106, 0.2088, 0.1826]], "relaxed_in": "r²SCAN", "starting_structure": "a measured one from the Crystallography Open Database"}, "values": {"host_band_gap_eV": 7.04, "stable_charges": [1, 0, -1, -2, -3], "transition_levels": [{"charges": "+1/0", "above_valence_band_eV": 5.59, "below_conduction_band_eV": 1.45}, {"charges": "0/-1", "above_valence_band_eV": 5.96, "below_conduction_band_eV": 1.08}, {"charges": "-1/-2", "above_valence_band_eV": 6.06, "below_conduction_band_eV": 0.97}, {"charges": "-2/-3", "above_valence_band_eV": 6.28, "below_conduction_band_eV": 0.76}], "formation_energy_with_fermi_level_at_valence_band_top_eV": {"+1": -2.6, "0": 2.98, "-1": 8.94, "-2": 15.01, "-3": 21.28}, "formation_energy_with_fermi_level_in_mid_gap_eV": 0.91, "growth_for_these_energies": {"favours_the_defect": "most", "chemical_potentials_from_elements_at_0_K_eV": {"Al": -5.2, "Mg": -4.91}, "in_equilibrium_with": ["the phases into which the crystal would decompose, in its place", "elemental C", "solid MgCO₃ from the Materials Project", "solid Al₂O₃ from the Materials Project", "solid CO₂ from the Materials Project"]}, "unpaired_electrons": {"+1": 0, "0": 1, "-1": 0, "-2": 1, "-3": 0}, "capture_of_a_carrier": {"charge_before": 0, "captures": "hole", "zero_phonon_line_eV": 5.59, "relaxation_energy_eV": 2.47, "mean_phonon_energy_meV": 101, "huang_rhys_factor": 24.6, "classical_barrier_to_nonradiative_capture_eV": 0.98, "emission_peak_if_radiative_eV": 3.11, "emission_width_at_300_K_eV": 1.2}}, "ground_state": {"method": "r²SCAN", "program": "our DFT code", "energy_above_hull_meV_per_atom": 5, "magnetic_order": "none"}, "notes_on_the_results": {"notes": ["Aligned by the mean electrostatic potential, HSE06's valence-band top lies 0.93 eV below r²SCAN's, and its conduction-band bottom 0.46 eV above r²SCAN's, whose gap is 5.64 eV with the supercell's settings. Unless it is said below, a deep level stays put while those edges move, so its depth changes by that edge's shift.", "At a charge of +1, it has 6 O at 1.90 to 1.96 Å, where Mg had 6 O at 2.03 to 2.10 Å. At a charge of 0, with one unpaired electron and 58% of the atoms' spin on one C, it has 6 O at 1.85 to 1.99 Å, where Mg had 6 O at 2.03 to 2.10 Å. At a charge of −1, it has 6 O at 1.79 to 2.06 Å, where Mg had 6 O at 2.03 to 2.10 Å. At a charge of −2, with one unpaired electron and 58% of the atoms' spin on one C, it has 6 O at 1.76 to 2.03 Å, where Mg had 6 O at 2.03 to 2.10 Å. At a charge of −3, it has 6 O at 1.76 to 2.01 Å, where Mg had 6 O at 2.03 to 2.10 Å.", "These energies put the crystal 5 meV per atom above its competing phases of other formulas, which is within the functional's error, so it is taken as level with them, which narrows the chemical potentials' range or fixes them.", "At a charge of 0 the defect can capture a hole from the valence-band top, which frees 5.59 eV. The atoms then move, by 2.3 amu^½ Å in mass-weighted distance, and give 2.47 eV to phonons, so the emission peaks at 3.11 eV. Of that relaxation, 0.40 eV is the correction for the cell's size, mostly for the ions' polarisation beyond it. The motion and its forces are only those within the cell. By the forces that set off that motion, the phonons' mean energy is 101 meV, and so the Huang–Rhys factor is 25. That makes the band 1.18 eV wide at half its height in the cold, and 1.20 eV at 300 K. The two states' parabolas cross 0.98 eV up, which is the classical barrier to capture without light. Any error in HSE06's gap passes into these energies. Stiff modes rule the phonons' mean energy, so the Huang–Rhys factor is a lower bound. The hole is taken from its band's edge, though by this method it first traps itself in this crystal, by 1.09 eV, which would lower the zero-phonon line by as much. In our tests in GaN, this method's emission peaks were 0.15 to 0.9 eV too low.", "O₂ is taken as no richer than at 1000 K and 1 bar, and all else is at 0 K. With the Fermi level less than 2.60 eV above the valence-band top its energy is below zero, so it would form until it had pushed the Fermi level back.", "By this method, the last electron at a charge of −1, −2 and −3 is bound hardly more deeply, if at all, than one that traps itself in the perfect crystal, which gains 1.60 eV with its self-interaction avoided. So it may belong or pass to the host, and those charges may not be stable. The charges −1 and −2 are stable by 0.11 eV at most, which is within this method's error, so they may not all be stable. This Al has its usual valence at a charge of +1, so at −2 and −3 the last electrons may be trapped on the host's atoms beside it. Only the nearest neighbours are listed, so longer bonds may be left out. HSE06 often makes so wide a gap too narrow, by a few tenths of an eV or, in the widest, by over 2 eV, so levels may lie further from one edge or both than is given, and one just inside the true gap may be missed. The edges' error also passes into the formation energies of charged states, and of those with a shallow or localised carrier."]}, "run_times": {"this_property": ["Our DFT code, r²SCAN single point (20 atoms, 54 k-points): 12 s on 4 vCPUs (AMD EPYC).", "Our DFT code, HSE06 single point with band energies (20 atoms, 3×3×3 k-mesh, bands at 4 k-points): 36 s on 16 vCPUs (AMD EPYC).", "Our DFT code, r²SCAN single point with band energies (20 atoms, 100 k-points, bands at 4 k-points): 14 s on 4 vCPUs (AMD EPYC).", "Our DFT code, r²SCAN DFPT Γ-point phonons, permittivity and Born charges with their ground state (20 atoms, 54 k-points, further k-points of its own for the field's response): 31 s on 16 vCPUs (AMD EPYC).", "pydefect, finite-size charge corrections, 22 runs: 2 to 3 s each on 4 vCPUs, summing to 50 s.", "Its runs, timed or not, include those on the perfect crystal, and any on an element, but not those behind its hull of competing phases."]}}